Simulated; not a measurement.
{"formula": "Tl2Cr2AsS6", "space_group": "C2/m", "property": "effective masses", "method": {"name": "r²SCAN without spin–orbit coupling or phonons, as the bare bands' conductivity masses, averaged over each edge's carriers at 300 K", "program": "The DFT code and BoltzTraP2 26.3.1", "known_error": "We have no test on magnets, whose masses depend strongly on the functional."}, "notes": ["A carrier's mass is the harmonic mean over directions.", "The distance to the next band is the least at one k-point, among the states within 0.1 eV of the edge.", "Spin–orbit coupling on its heavy atoms can change the masses markedly.", "The moments are held in their order, which a real crystal may have lost at 300 K. Another order, even of nearly the same energy, can halve or double a heavy mass.", "The remaining notes are on the crystal's structure and ground state.", "r²SCAN can choose the wrong magnetic order, or give one to a crystal that really has none."], "caution": "The crystal's structure or ground state is in some doubt; see the notes after the results.", "values": {"electron_mass_mₑ": 2.6, "electron_masses_by_direction_mₑ": {"at 4° from [101]": 1.6, "along b": 3.0, "at 9° from [10−1]": 4.8}, "electron_density_of_states_mass_mₑ": 4.4, "effective_density_of_conduction_states_at_300_K_per_cm3": 2.3e+20, "distance_to_the_next_conduction_band_of_its_spin_eV": 0.72, "hole_mass_mₑ": 1.1, "hole_masses_by_direction_mₑ": {"at 3° from the normal to the ab plane": 0.92, "along b": 1.1, "at 3° from a": 1.4}, "hole_density_of_states_mass_mₑ": 3.6, "effective_density_of_valence_states_at_300_K_per_cm3": 1.7e+20, "distance_to_the_next_valence_band_of_its_spin_eV": 0.0}, "structure": {"cell": {"a": 6.168, "b": 10.675, "c": 7.711, "beta": 105.09}, "sites": [["Tl", "4g", 0, 0.165, 0], ["Cr", "4h", 0, 0.3324, 0.5], ["As", "2c", 0, 0, 0.5], ["S", "4i", 0.2861, 0, 0.3258], ["S", "8j", 0.2279, 0.1696, 0.6745]], "relaxed_in": "r²SCAN", "starting_structure": "a calculated one from the Alexandria database"}, "ground_state": {"method": "r²SCAN", "program": "dft", "energy_above_hull_meV_per_atom": 22, "magnetic_order": "antiferromagnetic", "kind_of_order_is_decided_in_this_method": false}, "notes_on_the_results": {"notes": ["The magnetic cell is twice as large as the crystal's primitive cell. That folds the bands, so the next band can be the same one, brought from another wavevector.", "The remaining notes are on the crystal's structure and ground state.", "The magnetic order is undecided, since the lowest states are too close to rank with confidence.", "The gap depends on the order: in r²SCAN and on the same k-points, another state, with a net moment of 5.0 μB per formula unit, has a gap that is 0.21 eV narrower.", "Without a U, the gap in r²SCAN of a compound with moments on an open d shell can be several times too narrow."]}, "run_times": {"this_property": ["r²SCAN single point with band energies, 7 runs (22 atoms, 96 k-points, spin-polarised): from 8 s (bands at 2 k-points) to 1.8 min (bands at 320 k-points) on 16 vCPUs, summing to 7.2 min.", "BoltzTraP2, band interpolation and Boltzmann transport (22 atoms, 6 bands, 628 irreducible k-points): 28 s on 4 vCPUs (AMD EPYC).", "Together these used 2.0 vCPU-hours."]}}